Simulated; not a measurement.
{"formula": "GdRh", "space_group": "Pm-3m", "property": "relaxed structure and ground state", "method": {"name": "vdW-DF-cx", "program": "VASP 6.6.1", "in_general": "The crystal is relaxed with density functional theory in VASP, a plane-wave PAW code, using vdW-DF-cx, a nonlocal van der Waals functional, with spin. DFT starts from a learned potential's guess (PET-MAD or PET-OMat) where that lies near the starting structure, and from the starting structure too where the guess goes far. A few collinear magnetic orders are tried wherever a moment survives, and the relaxation keeps the starting symmetry unless such an order lowers it. All this is at 0 K, for perfectly ordered crystals, without zero-point energy, spin–orbit coupling or a Hubbard U. VASP gives the energies, forces and stresses, and our own optimiser moves the atoms and the cell, with the stress corrected for the finite cutoff."}, "caution": "Some of these results are doubtful; see the notes after them.", "structure": {"cell": {"a": 3.412}, "sites": [["Gd", "1a", 0, 0, 0], ["Rh", "1b", 0.5, 0.5, 0.5]], "relaxed_in": "vdW-DF-cx", "starting_structure": "a measured one from the Crystallography Open Database", "before_relaxation": {"space_group": "Pm-3m", "cell": {"a": 3.435}, "sites": [["Gd", "1a", 0, 0, 0], ["Rh", "1b", 0.5, 0.5, 0.5]]}}, "values": {"volume_Å3_per_atom": 19.86, "density_g_per_cm3": 10.88, "formation_energy_eV_per_atom": -0.765, "band_gap_eV": 0.0, "magnetic_order": "ferromagnetic", "net_spin_moment_μB_per_formula_unit": 7.02, "largest_atomic_spin_moment_μB": 6.95}, "measured": ["Measured at an unlisted temperature: a = 3.435 Å (Zeitschrift für Metallkunde 64, 197, 1973; COD 1523669). The relaxed volume is 2.0% smaller."], "notes_on_the_results": {"notes": ["Relaxed GdRh: space group Pm-3m, 2 atoms in the primitive cell, 19.86 Å³ per atom, 10.88 g/cm³", "Neighbours: Gd has 8 Rh at 2.95 Å and 6 Gd at 3.41 Å. Rh has 8 Gd at 2.95 Å and 6 Rh at 3.41 Å.", "Formation energy: −0.765 eV per atom, from hcp Gd (space group P6_3/mmc, antiferromagnetic in vdW-DF-cx, unlike the real metal) and fcc Rh (space group Fm-3m).", "Magnetism: undecided, since the lowest states are too close to rank with confidence. One has opposed spins and no net moment, and the results here are for another, which is ferromagnetic, with a net moment of 7.02 μB per formula unit (μ₀M = 2.058 T). The moments within atomic spheres, whose radii are about 0.4 of each atom's shortest bond and so grow with it, are Gd 6.95, Rh −0.06 μB.", "No state is clearly lower than this one, of those found from four collinear starts. On the structure relaxed from parallel spins, rougher runs with fewer k-points give the states these energies in meV per Gd, by the share of Gd–Gd pairs that are opposed: 2/3 at 3.41 Å, −2.7; 1/3 at 3.41 Å, −1.3; parallel, 0; all at 3.41 Å, +3.3. With each relaxed and with the full k-points, the best other state lies 0.3 meV per Gd lower. That is within these runs' error, and here parallel spins are shown.", "Band gap (vdW-DF-cx): none, so it is a metal. The density of states at the Fermi level, averaged over about 0.1 eV, is 0.56 per eV per atom. Its spin polarisation is 0%."]}, "run_times": {"this_calculation": ["VASP, vdW-DF-cx single point, 6 runs (spin-polarised, light settings): from 21 s (2 atoms, 108 k-points) to 1.8 min (4 atoms, 512 k-points) on 16 vCPUs, summing to 5.2 min.", "The learned potential PET-OMat, finite-difference Hessian to precondition DFT's relaxation, 3 runs: from 9 s (2 atoms) to 12 s (4 atoms) on 4 vCPUs (AMD EPYC), summing to 31 s.", "VASP, vdW-DF-cx relaxation, 3 runs (spin-polarised): from 98 s (2 atoms, 1,024 k-points, 3 steps) to 12 min (4 atoms, 1,458 k-points, 5 steps) on 16 vCPUs, summing to 16 min.", "VASP, vdW-DF-cx single point with band energies (2 atoms, 2,916 k-points, bands at 118 k-points, spin-polarised): 59 s on 16 vCPUs (AMD EPYC).", "Together these used 5.9 vCPU-hours."]}}